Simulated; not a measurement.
{"formula": "Y6Cu5", "space_group": "Immm", "property": "optical response and colour of a metal", "method": {"name": "r²SCAN", "program": "dft", "known_error": "In our tests on 21 metals, its reflectance near 633 nm missed the measured one by 4 percentage points in the median, but by 19 to 28 in copper, TiN and AuAl₂, and in an earlier test by 38 in VN."}, "notes": ["The spectrum is that of independent particles, without local fields or spin–orbit coupling. The free electrons' damping isn't calculated, but taken as 0.1 eV. The transitions between bands are smeared by 0.1 eV, and their lifetimes, which would smooth peaks and dips, are left out.", "A reflectance is a flat surface's at normal incidence, and the colour is that of its mirror reflection in daylight. They and ε are means over polarisations. The film is free-standing and has that mean ε, and the sunlight is AM1.5G. The sphere is far smaller than the wavelength, and a value for a range is a mean over photon energy.", "r²SCAN puts the filled d bands of Cu too high, so any transitions from them begin too low, in a true metal by some tenths of an eV.", "The lowest plasmon is taken as the first energy at which ε₁ rises through zero with an ε₂ under 2, or under 5 if that zero is sharp. The strongest peak of energy loss can lie far higher. Over 8 eV ε₁ often grazes zero, so the plasmon can be many eV wide, and another zero could have counted. Its energy hasn't been tested against measurement."], "values": {"unscreened_plasma_energy_of_free_electrons_eV": 3.29, "least_unscreened_plasma_energy_over_polarisations_eV": 2.53, "polarisation_of_plasmon_and_onset": "along b", "lowest_plasmon_eV": 12.05, "interband_onset_eV": null, "reflectance_percent": {"450 nm": 38, "550 nm": 44, "633 nm": 53, "650 nm": 55}, "permittivity_at_633_nm": {"ε1": -4.3, "ε2": 8.5}, "interband_ε2": {"0.5 eV": 102, "0.75 eV": 52, "1 eV": 30, "1.25 eV": 19, "1.5 eV": 12, "2 eV": 8.2, "3 eV": 6.4, "5 eV": 7.5}, "plasmonic_quality_−ε1/ε2_at_633_nm": 0.5, "colour_CIELAB": {"L*": 73, "a*": 4, "b*": 9, "C*": 10}, "sunlight_absorbed_by_an_opaque_piece_percent": 40, "daylight_through_a_10_nm_film_percent": 46, "width_of_hyperbolic_range_eV": 0.0, "absorption_of_a_small_sphere_in_water_um2_per_um3": {"400 to 700 nm": 30, "700 to 1350 nm": 6.8}, "mean_interband_ε2_from_800_to_2500_nm": 38}, "structure": {"cell": {"a": 4.855, "b": 6.944, "c": 14.588}, "sites": [["Y", "4g", 0, 0.2481, 0], ["Y", "8l", 0, 0.2497, 0.3351], ["Cu", "2b", 0, 0.5, 0.5], ["Cu", "4i", 0, 0, 0.1703], ["Cu", "4j", 0.5, 0, 0.3263]], "relaxed_in": "r²SCAN", "starting_structure": "a calculated one from the Alexandria database"}, "ground_state": {"method": "r²SCAN", "program": "dft", "energy_above_hull_meV_per_atom": 71, "magnetic_order": "none"}, "notes_on_the_results": {"notes": ["The free electrons' plasma energy is 3.29 eV (3.5 along a, 3.7 along b and 2.5 along c). The plasmon is given for light polarised along b, where the crystal conducts best. That polarisation's ε₁ first rises through zero at 2.78 eV, but with an ε₂ of 6.8 that is too damped to count as a plasmon. The lowest zero that is sharp, or has little loss, is the plasmon at 12.05 eV.", "Up to 8 eV, the mean ε₂ of the transitions between bands has a local peak of 9.9 at 4.3 eV. For light polarised along b, the ε₂ of the transitions between bands is already over 1 at 0.3 eV, the lowest energy that is looked at, so no onset is given. A clear window, in which it stays under 1 just above the plasmon, is looked for only where the plasmon lies under 5 eV.", "At 633 nm, depending on the polarisation, it reflects 51% along a, 53% along b and 54% along c, a contrast of 4 points by the unrounded values.", "Between 0.5 and 5 eV, a small sphere of it in water absorbs with its most prominent peak at 2.84 eV, where its cross-section for each volume is 36 μm² per μm³ and ε is −0.45 + 6.3i for the polarisation that absorbs most. By 5 eV that cross-section has risen further, to 66. The sphere's plasmon needs ε₁ near −3.5 and a small ε₂.", "From 2.79 eV to 2.88 eV, ε₁ is negative for one polarisation and positive for another, and that is the widest of several such stretches. But to count as hyperbolic it has to be larger in size than ε₂ in both, and no such range is 0.05 eV wide. Within that stretch it comes nearest at 2.85 eV, where ε is −0.36 + 6.2i along a, 0.35 + 6.6i along b and 0.02 + 7.1i along c."]}, "run_times": {"this_property": ["r²SCAN single point with independent-particle optics (11 atoms, 243 k-points, 182 bands, k·p interpolation between the k-points): 84 s on 4 vCPUs (AMD EPYC)."]}}